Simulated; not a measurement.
{"formula": "PrDyYb2S6", "space_group": "P2_1/m", "property": "magnetic ground state among collinear orders", "method": {"name": "r²SCAN+rVV10", "program": "our DFT code", "known_error": "On compounds of Ce, Yb and the actinides in our tests, it told rightly whether a magnet has a net moment or is an antiferromagnet in 29 of 41, and gave moments to 30 of 43 that have no magnetic order."}, "notes": ["The moments are spins alone, and a site's is that within a sphere whose radius is about 0.4 of its atom's shortest bond.", "A label such as Yb1 counts that element's sites, in the structure's order.", "The values with spin–orbit coupling rest on a further run, with no atom moved and the spins started along c. All the others leave it out. That run, and the one without it on the same k-points, are VASP's in r²SCAN, since our DFT code can't add it with our PAW files that hold 4f electrons in the core. VASP's hold them there too.", "Pr and Dy are calculated as trivalent, with their 4f electrons held in the core, so those moments and levels are left out. Their PAW files are pslibrary's, regenerated with an added f projector that was set by agreement with VASP.", "r²SCAN binds trivalent Yb too weakly, by about 0.6 eV for each Yb atom beyond its usual error, and divalent YbCl₂ by 0.4, in our tests against measurement. It also puts Yb's filled 4f levels too high, which narrows the gap of a compound of divalent Yb or closes it.", "The ground state's values with spin–orbit coupling are our DFT code's without it, plus the changes that VASP finds in r²SCAN, since our DFT code can't add it with our PAW files that hold 4f electrons in the core.", "r²SCAN+rVV10 can give a metal moments that are too large, or that the real one lacks, and can choose the wrong order."], "caution": "Some of these results are doubtful; see the notes after them.", "structure": {"cell": {"a": 10.884, "b": 3.967, "c": 11.261, "beta": 108.55}, "sites": [["Pr", "2e", 0.0535, 0.25, 0.1984], ["Dy", "2e", 0.6807, 0.25, 0.004], ["Yb", "2e", 0.1611, 0.25, 0.5843], ["Yb", "2e", 0.4454, 0.25, 0.3354], ["S", "2e", 0.1182, 0.25, 0.9614], ["S", "2e", 0.393, 0.25, 0.5548], ["S", "2e", 0.4784, 0.25, 0.1126], ["S", "2e", 0.7314, 0.25, 0.771], ["S", "2e", 0.8041, 0.25, 0.2549], ["S", "2e", 0.9176, 0.25, 0.5943]], "relaxed_in": "r²SCAN+rVV10", "starting_structure": "a calculated one from the Materials Project"}, "values": {"magnetic_order_without_the_4f_moments_of_Pr_and_Dy": "antiferromagnetic", "kind_of_order_is_decided_in_this_method": false, "net_moment_without_the_4f_moments_of_Pr_and_Dy_μB_per_formula_unit": 0.0, "site_moments_without_the_4f_moments_of_Pr_and_Dy_μB": {"Yb1": [0.73, -0.73], "Yb2": [0.73, -0.73]}, "with_spin_orbit": {"sizes_of_spin_moments_without_the_4f_moments_of_Pr_and_Dy_μB": {"Yb": 0.63}}, "without_it_on_the_same_k_points": {"sizes_of_spin_moments_without_the_4f_moments_of_Pr_and_Dy_μB": {"Yb": 0.73}}, "list_of_orders": [{"order": "spins opposed in half of the Yb1–Yb1 pairs at 3.95 Å, all at 3.97 Å, none of the Yb1–Yb2 pairs at 7.39 Å and all at 8.03 Å", "energy_meV_per_magnetic_atom": -8.0}, {"order": "the ground state's order (spins opposed in all of the Yb1–Yb1 pairs at 3.95 Å, none at 3.97 Å, none of the Yb1–Yb2 pairs at 7.39 Å and none at 8.03 Å)", "energy_meV_per_magnetic_atom": -7.8}, {"order": "spins opposed in half of the Yb1–Yb1 pairs at 3.95 Å, all at 3.97 Å, none of the Yb1–Yb2 pairs at 7.39 Å and none at 8.03 Å", "energy_meV_per_magnetic_atom": -7.7}, {"order": "parallel spins", "energy_meV_per_magnetic_atom": 0}]}, "ground_state": {"method": "r²SCAN+rVV10", "program": "our DFT code", "energy_above_hull_meV_per_atom": 27}, "notes_on_the_results": {"notes": ["By their coarse meshes of k-points, the list's energies can be several meV off.", "The crystal's relaxation moved far from the starting structure.", "Four compounds that might be among its lowest competing phases went uncalculated, so the energy above the hull may be too low.", "The magnetic order is undecided, since the lowest states are too close to rank with confidence. One of them has a net moment of 0.9 μB per formula unit, and the values are for another. Spins are opposed in all of the Yb1–Yb1 pairs at 3.95 Å and in none at 3.97 Å. The spins form alternating (101) layers, 3.1 to 3.4 Å apart.", "This is the lowest state found from 27 collinear starts. The list's distances and energies, per Yb, are from rougher runs with fewer k-points, on the structure relaxed from parallel spins. With the full k-points, and relaxed only where that promised a gain, this state lies 7.8 meV per Yb below parallel spins. Relaxing this order promised next to no gain, so its structure is the one to which the parallel start relaxed. The order that is lowest in the list has no final run to set against this one, so the pattern of the opposed spins is in doubt. The list leaves out further states, from −7.5 up.", "With an open 4f shell on Yb, the crystal may really have a gap: in our tests r²SCAN left none in NaYbS₂, to which HSE06 gave 2.2 eV."]}}